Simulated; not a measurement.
{"formula": "Mg5ZrPd4", "space_group": "P4/mmm", "property": "electric field gradients and quadrupole couplings", "method": {"name": "r²SCAN", "program": "our DFT code", "known_error": "In our tests on 74 crystals, none a known magnet or with a U, 83 quadrupole couplings lay typically 10% from the measured ones, but small ones can be far off, and in four salts with nearly degenerate d orbitals Fe's Mössbauer splittings were mostly 1.6 to 3 times too large."}, "notes": ["The gradients are for atoms at rest. Vzz is the tensor's principal value of largest size. A coupling is the size of eQVzz/h, for the isotope's tabulated quadrupole moment Q (Stone, IAEA, INDC(NDS)-0833, 2021). A site's number counts its element's sites in the structure's order."], "caution": "Some of these results are doubtful; see the notes after them.", "structure": {"cell": {"a": 3.11, "c": 17.632}, "sites": [["Mg", "1a", 0, 0, 0], ["Mg", "2g", 0, 0, 0.1847], ["Mg", "2g", 0, 0, 0.3677], ["Zr", "1d", 0.5, 0.5, 0.5], ["Pd", "2h", 0.5, 0.5, 0.0925], ["Pd", "2h", 0.5, 0.5, 0.2763]], "relaxed_in": "r²SCAN", "starting_structure": "a calculated one from the Alexandria database"}, "values": {"sites": {"Mg1": {"Vzz_1e21_V_per_m2": -0.19, "asymmetry": 0.77, "Vzz_axis": "along c", "isotope": "25Mg", "quadrupole_coupling_size_MHz": 0.922, "highest_NQR_line_MHz": 0.253}, "Mg2": {"Vzz_1e21_V_per_m2": -0.21, "asymmetry": 0.58, "Vzz_axis": "along c", "isotope": "25Mg", "quadrupole_coupling_size_MHz": 1.0, "highest_NQR_line_MHz": 0.283}, "Mg3": {"Vzz_1e21_V_per_m2": -0.67, "asymmetry": 0.04, "Vzz_axis": "along c", "isotope": "25Mg", "quadrupole_coupling_size_MHz": 3.23, "highest_NQR_line_MHz": 0.967}, "Zr": {"Vzz_1e21_V_per_m2": 3.46, "asymmetry": 0.81, "isotope": "91Zr", "quadrupole_coupling_size_MHz": 14.7, "highest_NQR_line_MHz": 4.01}, "Pd1": {"Vzz_1e21_V_per_m2": null}, "Pd2": {"Vzz_1e21_V_per_m2": 1.53, "asymmetry": 0.47, "isotope": "105Pd", "quadrupole_coupling_size_MHz": 24.4, "highest_NQR_line_MHz": 7.04}}}, "ground_state": {"method": "r²SCAN", "program": "our DFT code", "energy_above_hull_meV_per_atom": 46, "magnetic_order": "antiferromagnetic"}, "notes_on_the_results": {"notes": ["In 10²¹ V/m², Vzz comes out as +0.88 (asymmetry 0.29) at Pd1. That isn't given as a value, since it changes much with the k-points.", "At Mg1, a coarser mesh of k-points changes the gradient by 13%.", "At Mg2, a coarser mesh of k-points changes the gradient by 12%.", "The gradient at Pd2 is what is left of large parts that cancel. In our repeats of gradients over 0.3 × 10²¹ V/m² that passed our other checks, our DFT code's and VASP's sizes differed by over a quarter at 3 of 36 sites of Pd and 12 of 55 of Pt.", "At Zr and Pd2, a coarser mesh of k-points may change the gradient by up to a quarter, or by 0.04 × 10²¹ V/m² where it is small.", "The gradients are those of the magnetic state, whose order, uneven filling of the orbitals or slight distortion can give a site a gradient or an asymmetry that the structure's symmetry forbids. Where it makes a site's atoms differ, the largest is given. Vzz runs from −0.67 to −0.64 at Mg3. An NQR line leaves out the hyperfine field of that order, which would split it.", "Where the asymmetry is near 1, Vzz's sign and axis say little.", "The remaining notes are on the crystal's structure and ground state.", "DFT often gives a metal weak moments that the real one lacks, so this one's may not be real.", "In its magnetic order, a distortion strains the crystal by up to 0.6% and shifts atoms by up to 0.03 Å, which is averaged out in the structure that is given."]}, "run_times": {"this_property": ["Our DFT code, r²SCAN single point with electric field gradients, 3 runs (40 atoms, spin-polarised): from 97 s (84 k-points) to 2.8 min (144 k-points) on 16 vCPUs (AMD EPYC), summing to 6.2 min."]}}